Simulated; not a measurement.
{"formula": "SnTeSe4", "space_group": "P2/m", "property": "Seebeck coefficient against doping and temperature", "of": {"carriers": "electrons"}, "method": {"name": "Boltzmann equation at a constant relaxation time, on HSE06's bands with spin–orbit coupling, as our own script fitted them to its levels and r²SCAN's", "program": "The DFT code and BoltzTraP2 26.3.1", "known_error": "In our tests on five undoped semimetals at 300 K, it had the wrong sign in two, and missed the measured coefficients by 8 to 79 μV/K, while it gave another, Fe₂VAl, a false gap of about 1 eV. In later tests with the DFT code on ScAs and WSi₂, whose bands overlap by over 1 eV, it had the right signs, and missed their small coefficients by up to 7 μV/K. In our tests on 16 doped crystals with gaps under 1 eV in r²SCAN, it missed 66 measured coefficients by 20 μV/K in the median, and nine in ten by under 70."}, "notes": ["BoltzTraP2 interpolated the bands from 593 k-points that symmetry leaves distinct, and misses further points near the edges by about 1 meV.", "Each mass is that of one parabolic band with as many electrons and the same conductivity or Seebeck coefficient. Those are of the electrons alone, and count the undoped crystal's own among them.", "The values without an axis are for grains of all orientations side by side. In so low a symmetry the axes are the conductivity's principal ones, which are found anew at each doping and temperature.", "While one sign of carrier conducts, the coefficient depends on how the relaxation time changes with energy, and not on its length. The second set of values has scattering in proportion to the density of states, which in doped crystals missed measurements by more, nearly always falling short, and sometimes had the wrong sign.", "Doping only moves the Fermi level in the static crystal's bands, which is crude at 10²¹ per cm³. Phonon drag and polarons are left out, and whether the crystal can be so doped or so heated isn't calculated."], "caution": "Some of these results are doubtful; see the notes after them.", "structure": {"cell": {"a": 6.713, "b": 3.881, "c": 6.655, "beta": 109.32}, "sites": [["Sn", "1a", 0, 0, 0], ["Te", "1e", 0.5, 0.5, 0], ["Se", "2m", 0.2383, 0, 0.7379], ["Se", "2n", 0.2399, 0.5, 0.2545]], "relaxed_in": "r²SCAN+rVV10", "starting_structure": "a calculated one from the Alexandria database"}, "values": {"net_doping_per_cm3": [1e+18, 1e+19, 1e+20, 1e+21], "seebeck_coefficient_microvolt_per_K": {"300 K": [-323, -176, -51, null], "600 K": [0, -148, -101, null], "900 K": [15, -33, -135, null]}, "seebeck_coefficient_with_scattering_by_density_of_states_microvolt_per_K": {"300 K": [-309, -137, -29, null], "600 K": [-216, -187, -59, null], "900 K": [-164, -159, -86, null]}, "seebeck_coefficient_by_axis_microvolt_per_K": {"best conducting": {"300 K": [-317, -175, -50, null], "600 K": [-13, -153, -98, null], "900 K": [3, -45, -132, null]}, "second": {"300 K": [-322, -176, -52, null], "600 K": [43, -130, -104, null], "900 K": [53, 0, -139, null]}, "third": {"300 K": [-334, -178, -52, null], "600 K": [-37, -161, -103, null], "900 K": [-19, -59, -137, null]}}, "conductivity_over_relaxation_time_1e18_per_ohm_m_s": {"300 K": [0.084, 0.77, 7.2, null], "600 K": [0.74, 1.0, 7.2, null], "900 K": [2.6, 2.8, 7.3, null]}, "conductivity_over_relaxation_time_by_axis_1e18_per_ohm_m_s": {"best conducting": {"300 K": [0.11, 0.97, 8.9, null], "600 K": [0.9, 1.3, 8.7, null], "900 K": [3.1, 3.3, 8.8, null]}, "second": {"300 K": [0.079, 0.72, 6.8, null], "600 K": [0.74, 1.0, 6.8, null], "900 K": [2.7, 2.8, 7.1, null]}, "third": {"300 K": [0.067, 0.63, 6.0, null], "600 K": [0.57, 0.84, 5.9, null], "900 K": [2.1, 2.2, 6.1, null]}}, "undoped_seebeck_coefficient_microvolt_per_K": {"300 K": 1, "600 K": 27, "900 K": 20}, "undoped_seebeck_coefficient_with_scattering_by_density_of_states_microvolt_per_K": {"300 K": -362, "600 K": -217, "900 K": -164}, "undoped_seebeck_coefficient_by_axis_microvolt_per_K": {"best conducting": {"300 K": 35, "600 K": 14, "900 K": 9}, "second": {"300 K": 13, "600 K": 71, "900 K": 59}, "third": {"300 K": -81, "600 K": -13, "900 K": -14}}, "undoped_conductivity_over_relaxation_time_1e18_per_ohm_m_s": {"300 K": 0.03, "600 K": 0.73, "900 K": 2.6}, "undoped_conductivity_over_relaxation_time_by_axis_1e18_per_ohm_m_s": {"best conducting": {"300 K": 0.041, "600 K": 0.89, "900 K": 3.1}, "second": {"300 K": 0.028, "600 K": 0.74, "900 K": 2.7}, "third": {"300 K": 0.021, "600 K": 0.55, "900 K": 2.0}}, "undoped_carriers_of_each_sign_per_cm3": {"300 K": 2.2e+17, "600 K": 5.8e+18, "900 K": 2.2e+19}, "fermi_level_above_the_conduction_band_bottom_eV": {"300 K": [-0.04, 0.03, 0.2, null], "600 K": [-0.04, 0.0, 0.19, null], "900 K": [0.0, 0.01, 0.17, null]}, "conductivity_mass_in_electron_masses": {"300 K": [0.36, 0.36, 0.39, null], "600 K": [0.37, 0.38, 0.39, null], "900 K": [0.39, 0.39, 0.4, null]}, "seebeck_mass_in_electron_masses": {"300 K": [0.36, 0.36, 0.37, null], "600 K": [0.37, 0.37, 0.4, null], "900 K": [0.4, 0.4, 0.43, null]}, "highest_power_factor_over_relaxation_time_1e10_W_per_m_K2_s": {"300 K": 2.8, "600 K": 10, "900 K": 22}, "doping_at_that_power_factor_per_cm3": {"300 K": 5e+20, "600 K": 5e+20, "900 K": 5e+20}, "seebeck_coefficient_at_that_power_factor_microvolt_per_K": {"300 K": -30, "600 K": -57, "900 K": -81}, "with_a_coefficient_of_at_least_100_microvolt_per_K": {"highest_power_factor_over_relaxation_time_1e10_W_per_m_K2_s": {"300 K": 2.5, "600 K": 7.4, "900 K": 19}, "doping_at_that_power_factor_per_cm3": {"300 K": 2e+19, "600 K": 1e+20, "900 K": 3e+20}, "seebeck_coefficient_at_that_power_factor_microvolt_per_K": {"300 K": -131, "600 K": -101, "900 K": -100}}, "gap_of_these_bands_eV": 0.22}, "ground_state": {"method": "r²SCAN+rVV10", "program": "dft", "energy_above_hull_meV_per_atom": 19, "magnetic_order": "none"}, "notes_on_the_results": {"notes": ["The bands are r²SCAN's, corrected by a fit to HSE06's own levels at 45 k-points. Near the edges the fit misses a point that is left out of it by about 2 meV, on average.", "The bands have a gap of 0.22 eV, against an overlap of 0.05 eV in r²SCAN with spin–orbit coupling.", "Within 0.3 eV of their bottom, the conduction bands have minima at the zone-boundary point k = (0.5, 0.5, −0.5) (one valley) and at Γ (one valley, 0.29 eV higher). Here k is in the reciprocal axes of the conventional cell. Valleys with a barrier of under 15 meV between them count as one.", "If the real crystal has a gap, even HSE06 may leave it too narrow or closed, since the structure was relaxed without one, which can move the bonds that set it.", "The undoped crystal's own electrons and holes change the coefficient by 10 μV/K or more up to 10¹⁸ per cm³ at 300 K, up to 10¹⁹ at 600 K and up to 10²⁰ at 900 K, and the second set's often at heavier doping and lower temperature too. Those values, of which some even have their sign reversed, hang on the gap, and on giving electrons and holes the same relaxation time.", "The undoped values hang on the gap, and the coefficient above all on the assumption that electrons and holes have the same relaxation time. At 300, 600 and 900 K the two sets disagree even in its sign, so the bands alone don't settle it.", "A null Seebeck coefficient at one doping is where the Fermi level would lie over 0.5 eV beyond the gap, which wasn't calculated.", "The highest power factor is sought among the dopings of 10¹⁷ to 10²¹ per cm³ that give the coefficient the carriers' own sign, and leave the Fermi level within 0.5 eV of the gap. At 300, 600 and 900 K it is still rising at one of those limits. At 300, 600 and 900 K its coefficient is under 100 μV/K in size, so the carriers' own conduction of heat would leave a poor thermoelectric.", "The remaining notes are on the crystal's structure and ground state.", "The ground state's bands, in r²SCAN+rVV10, touch or overlap only slightly, and that functional can close a real gap."]}, "run_times": {"this_property": ["r²SCAN single point, 2 runs (6 atoms): 9 s (54 k-points) and 40 s (560 k-points) on 4 vCPUs (Intel Xeon).", "r²SCAN single point with band energies, 2 runs (6 atoms, 250 k-points): 34 s (bands at 1,228 k-points) and 45 s (bands at 386 k-points) on 16 vCPUs (Intel Xeon).", "r²SCAN single point with band energies (6 atoms, 250 k-points, bands at 37 k-points): 27 s on 4 vCPUs (Intel Xeon).", "r²SCAN+SOC single point with band energies, 8 runs (6 atoms, 320 k-points): from 18 s (bands at 72 k-points) to 53 s (bands at 133 k-points) on 16 vCPUs, summing to 4.5 min.", "Gaussian-process model of a hybrid's correction to the bands, 3 runs: 1 to 2 s each on 4 vCPUs (AMD EPYC), summing to 4 s.", "HSE06+SOC single point with band energies, 2 runs (6 atoms, 45 k-points, light settings): 94 s (bands at 12 k-points) and 2.3 min (bands at 18 k-points) on 16 vCPUs (Intel Xeon).", "BoltzTraP2, band interpolation and Boltzmann transport (6 atoms, 6 bands, 593 irreducible k-points): 4 s on 4 vCPUs (AMD EPYC).", "BoltzTraP2, band interpolation and search for valleys (6 atoms, 6 bands, 593 irreducible k-points): 3 s on 4 vCPUs (AMD EPYC).", "Together these used 2.7 vCPU-hours."]}}